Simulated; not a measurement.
{"material": "amorphous In₂O₃", "defect": "Ge in place of In", "method": "These results are calculated by density functional theory, in the hybrid HSE06 unless a key names another functional. The film is modelled by 6 periodic cells, with no surface, which were chosen from 8 for a low energy and a wide gap. First the learned potential PET-MAD-S 1.6 quenched them from the melt at about 60 K/ps, with springs to keep hot anions from pairing. r²SCAN then aged each by keeping whichever of over 100 local disturbances lowered it, and r²SCAN+rVV10 relaxed it to zero stress. Plain r²SCAN then relaxed its atoms once more. Each site is a random In atom of a cell. The film only relaxes about the defect, and isn't melted or annealed with it, so an impurity that was there during growth may be bonded otherwise. Our plane-wave PAW DFT code relaxed each charge at fixed volume and spin, first in r²SCAN (500 eV) from distorted starts and from the neighbouring charges' structures, and then in HSE06 (450 eV) from the best of those, at the k-point (¼, ¼, ¼), with Γ too for the band edges. Spin–orbit coupling and zero-point motion are left out. Charged cells have Kumagai and Oba's correction, and vertical levels that of Gake et al., both in our own code, with the film's dielectric constants from perturbation theory in r²SCAN, at Γ in one to three of its cells.", "known_error": "In our tests, mostly on vacancies, H and main-group guests in oxides and nitrides, a site's thermodynamic level in HSE06 moved by 0.05 eV in VASP at the same structures (root mean square), by 0.2 in a cell four times as large, and by 0.2 with 60% more starts, which moved a mean of six sites by 0.1. Most hardly moved, and a few by 1 eV or more. Those starts moved HSE06's vertical levels by 0.4 eV, and formation energies in both HSE06 and r²SCAN by 0.2, apart from two sites in Si₃N₄. Where we compared them, HSE06's gaps of such cells lay from about 1.5 eV under measured ones (SiO₂ and AlN) to about 1 over (Nb₂O₅), so whether a level near an edge is in a real film's gap isn't settled.", "check_against_measurements": "In HSE06, eleven vertical levels in amorphous oxides were 0.9 eV from measured absorption, photoemission and detrapping energies (root mean square), which misses our bar of 0.6, though an absorption also has the attraction that these leave out. The error in a change was 1.2 eV, against 2.1 for predicting none. HSE06's thermodynamic levels in two silicate glasses failed against redox potentials in melts: under 80% of pairs were in order, and changes were worse than predicting none. A melt compensates each charge and these cells don't, and the errors follow the defect's charge, by about 1 eV for each unit.", "definitions": "A level is the Fermi level at which two relaxed charges are equal in energy, whatever barrier lies between them. A vertical level keeps the atoms of its first charge, and has no attraction between electron and hole. Each method's edges are its own highest filled and lowest empty levels of the same cell with nothing added. They can be tail states, and they and the film's own traps can lie on the miscoordinated atoms that a fast quench leaves. U is the level at which a charge gains an electron less that at which it loses one. It is given only at sites where every carrier is on or beside the defect, and the spin on the Ge changes in both steps with no bond between anions made or broken, so its mean needn't be the difference of the mean levels. A carrier counts as spread if under about half of it lies in a sphere of 15 atoms' volume. So small a cell can't hold a shallow, hydrogen-like state. A state with no unpaired electron is spin-restricted. Each method has its own state of each charge, which is the lowest that it found, except that one with a spread carrier has to be 0.7 eV lower to count, and one with a carrier trapped elsewhere 0.5 eV. Charges that weren't tried can be lower, as the film itself can trap further carriers. A bond is any contact within 0.45 Å of the covalent radii's sum that no third atom bridges at over 80°. Formation energies have the Fermi level at the method's own valence edge, and exchange atoms with Ge and tetragonal In. They leave out what the glass itself gained, where undoing the defect shows a gain. If the Ge held all the change, its formal valence would be the charge plus 3.", "charges_tried": ["+1", "0", "−1"], "sites": 6, "levels": [{"charges": "+1/0", "above_valence_edge_in_hse06_ev": {"mean": 3.2, "sites": 1}, "below_conduction_edge_in_hse06_ev": {"mean": -1.29, "sites": 1}, "above_valence_edge_by_site_in_hse06_ev": [null, null, null, null, null, 3.2], "above_valence_edge_in_r2scan_ev": {"mean": 2.23, "sites": 1}, "notes_on_hse06": ["At 5 of the 6 sites there is no value, as a carrier is spread over the cell at charge 0.", "At 1 of the 6 sites it lies above the conduction edge, so charge 0 is at best metastable."]}, {"charges": "0/−1", "above_valence_edge_in_hse06_ev": {"mean": 2.03, "sites": 1}, "below_conduction_edge_in_hse06_ev": {"mean": -0.12, "sites": 1}, "above_valence_edge_by_site_in_hse06_ev": [null, null, null, null, null, 2.03], "above_valence_edge_in_r2scan_ev": {"mean": 1.28, "sites": 1}, "notes_on_hse06": ["At 4 of the 6 sites there is no value, as a carrier is spread over the cell at charge 0 and −1.", "At 1 of the 6 sites there is no value, as a carrier is spread over the cell at charge 0.", "At 1 of the 6 sites it lies above the conduction edge, so charge −1 is at best metastable."]}, {"charges": "+1/−1", "above_valence_edge_in_hse06_ev": {"mean": 2.91, "standard_deviation": 0.41, "sites": 2}, "below_conduction_edge_in_hse06_ev": {"mean": -0.85, "standard_deviation": 0.21, "sites": 2}, "above_valence_edge_by_site_in_hse06_ev": [3.2, null, null, null, null, 2.62], "above_valence_edge_in_r2scan_ev": {"mean": 1.76, "sites": 1}, "notes_on_hse06": ["At 4 of the 6 sites there is no value, as a carrier is spread over the cell at charge −1.", "At 2 of the 6 sites it lies above the conduction edge, so charge −1 is at best metastable."]}], "vertical_levels": [{"from_charge": "0", "to_charge": "+1", "above_valence_edge_in_hse06_ev": {"mean": 0.7, "sites": 1}, "below_conduction_edge_in_hse06_ev": {"mean": 1.21, "sites": 1}, "above_valence_edge_by_site_in_hse06_ev": [null, null, null, null, null, 0.7], "notes_on_hse06": ["At 5 of the 6 sites there is no value, as a carrier lay away from the defect, the orbital nearest the gap wasn't the defect's, the changed state wasn't found on it, or a calculation failed. The mean leaves such sites out."]}, {"from_charge": "−1", "to_charge": "0", "above_valence_edge_in_hse06_ev": {"mean": 1.11, "standard_deviation": 0.25, "sites": 2}, "below_conduction_edge_in_hse06_ev": {"mean": 0.94, "standard_deviation": 0.05, "sites": 2}, "above_valence_edge_by_site_in_hse06_ev": [1.28, null, null, null, null, 0.94], "notes_on_hse06": ["At 4 of the 6 sites there is no value, as a carrier lay away from the defect, the orbital nearest the gap wasn't the defect's, the changed state wasn't found on it, or a calculation failed. The mean leaves such sites out."]}], "u_by_charge_in_hse06_ev": {"0": {"mean": -1.17, "sites": 1}}, "states_in_hse06": [{"charge": "+1", "sites_where_it_is_the_lowest_of_the_charges_tried_somewhere_in_the_gap": 6, "sites_by_unpaired_electrons": {"0": 6}, "bonds_of_the_added_Ge": {"O": {"mean_number": 4.3, "mean_length_angstrom": 1.8}}, "formation_energy_in_r2scan_ev": {"mean": -1.64, "standard_deviation": 0.57, "sites": 6}}, {"charge": "0", "sites_by_where_its_carriers_lie": {"some spread over the cell": 5, "on or beside the defect": 1}, "sites_where_it_is_the_lowest_of_the_charges_tried_somewhere_in_the_gap": 0, "sites_by_unpaired_electrons": {"1": 1}, "sites_by_element_with_most_spin": {"Ge": 1}, "spin_on_the_added_Ge_where_the_state_has_unpaired_electrons": {"mean": 0.46, "sites": 1}, "bonds_of_the_added_Ge": {"O": {"mean_number": 3.0, "mean_length_angstrom": 1.84}}, "formation_energy_in_r2scan_ev": {"mean": 1.49, "sites": 1}}, {"charge": "−1", "sites_by_where_its_carriers_lie": {"some spread over the cell": 4, "on or beside the defect": 2}, "sites_where_it_is_the_lowest_of_the_charges_tried_somewhere_in_the_gap": 0, "sites_by_unpaired_electrons": {"0": 2}, "bonds_of_the_added_Ge": {"O": {"mean_number": 3.0, "mean_length_angstrom": 1.95}}, "formation_energy_in_r2scan_ev": {"mean": 2.78, "sites": 1}}], "film": {"cells": 6, "atoms_in_a_cell": {"In": 42, "O": 63}, "atoms_of_all_its_cells_by_number_of_bonds_in_r2scan": {"In": {"4": 3, "5": 90, "6": 153, "7": 6}, "O": {"3": 90, "4": 288}}, "density_in_r2scan_rvv10_g_per_cm3": 7.04, "static_dielectric_constant_in_r2scan": 15.31, "electronic_dielectric_constant_in_r2scan": 4.63, "gap_in_hse06_ev": 2.12, "gap_in_r2scan_ev": 1.12, "cells_found_to_trap_one_hole_stably_with_nothing_added_in_hse06": "6 of 6", "level_of_that_hole_above_valence_edge_in_hse06_ev": {"mean": 0.68, "standard_deviation": 0.09, "sites": 6}, "cells_found_to_trap_one_electron_stably_with_nothing_added_in_hse06": "0 of 6"}, "run_times": ["a batch of r²SCAN relaxations in our DFT code, 60 runs (105 atoms): 16 to 755 s each on 16 vCPUs (AMD EPYC).", "a batch of r²SCAN single points in our DFT code, 6 runs (105 atoms): 11 to 14 s each on 16 vCPUs (AMD EPYC).", "a batch of HSE06 relaxations in our DFT code, 31 runs (105 atoms): 78 to 1,140 s each on 16 vCPUs (AMD EPYC).", "a batch of HSE06 single points in our DFT code, 8 runs (105 atoms): 35 to 326 s each on 16 vCPUs (AMD EPYC)."]}